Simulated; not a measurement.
{"formula": "KTl5Cl6", "space_group": "C2/m", "property": "refractive index and optical absorption", "method": {"name": "r²SCAN+rVV10 by independent particles, moved to HSE06's gap, without excitons, local fields, phonons or spin–orbit coupling", "program": "dft", "known_error": "In our tests on 54 crystals with direct gaps over 1.2 eV, it missed the refractive index measured below the gap by 3% on average, while Abbe numbers were about a quarter too high, and absorption near the edge was often only half the measured."}, "notes": ["The onsets share the error of HSE06's gap. In our tests on ten halides of Tl or Pb, HSE06 without spin–orbit coupling missed the measured gap by 0.3 eV on average, either way.", "In our tests on five halides of Tl or Pb, HSE06's gap with the coupling was 0.4 to 1.0 eV narrower than the measured one.", "Coordinates of k are in the reciprocal axes of the conventional cell.", "The remaining notes are on the crystal's structure and ground state.", "Without spin–orbit coupling, the gap in r²SCAN+rVV10 of a halide of Tl or Pb is typically about 10% too narrow.", "With spin–orbit coupling a gap in r²SCAN+rVV10 is usually too narrow, so it needn't be nearer the real one than the gap without."], "caution": "Some of these results are doubtful; see the notes after them.", "structure": {"cell": {"a": 7.782, "b": 13.42, "c": 7.758, "beta": 109.35}, "sites": [["K", "2a", 0, 0, 0], ["Tl", "2d", 0, 0.5, 0.5], ["Tl", "4g", 0, 0.3345, 0], ["Tl", "4h", 0, 0.1694, 0.5], ["Cl", "4i", 0.2399, 0, 0.7477], ["Cl", "8j", 0.2428, 0.1628, 0.2428]], "relaxed_in": "r²SCAN+rVV10", "starting_structure": "a calculated one from the Alexandria database"}, "values": {"refractive_index_at_long_wavelengths": 2.0, "electronic_permittivity": 4.02, "refractive_index_at_589_nm": 2.08, "birefringence_at_long_wavelengths": 0.003, "birefringence_at_589_nm": 0.004, "abbe_number": 17, "onset_of_direct_absorption_at_1_per_μm_eV": 3.53, "onset_above_band_gap_eV": 0.03, "onset_of_direct_absorption_at_10_per_μm_eV": 4.19, "direct_absorption_at_589_nm_per_μm": 0, "efficiency_of_an_ideal_solar_cell_0.5_μm_thick_by_direct_absorption_percent": 1.1}, "ground_state": {"method": "r²SCAN+rVV10", "program": "dft", "energy_above_hull_meV_per_atom": 32, "magnetic_order": "none"}, "notes_on_the_results": {"notes": ["Every transition is moved up by 0.53 eV, which makes the least direct gap 3.51 eV, as in HSE06. That is also its band gap, to within 0.02 eV.", "The transition across r²SCAN+rVV10's least direct gap, at the zone-boundary point k = (0.5, 0.5, −0.5), is allowed: its Kane energy 2|p|²/m is 1.50 eV, as a mean over polarisations.", "The polarisations' onsets lie close together: their spread, from where one reaches 1 per μm to where all do, is 0.03 eV.", "Up to 11 eV, the mean ε₂, smoothed by 0.1 eV, has peaks of 7.8 at 6.3 eV and 4.1 at 8.0 eV.", "Spin–orbit coupling, which is left out, narrows the least direct gap by 0.23 eV, and may move the onsets by as much."]}, "run_times": {"this_property": ["HSE06 single point with band energies (12 atoms, 3×3×3 k-mesh, bands at 4 k-points): 11 s on 16 vCPUs (AMD EPYC).", "r²SCAN+rVV10 single point with independent-particle optics (12 atoms, 60 k-points, 125 bands, k·p interpolation between the k-points): 51 s on 4 vCPUs (Intel Xeon).", "r²SCAN+rVV10 single point with independent-particle optics (12 atoms, 60 k-points, 1 k-point for the optics, 28 empty bands): 33 s on 4 vCPUs (Intel Xeon).", "Together these used 8.5 vCPU-minutes."]}}